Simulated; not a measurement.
{"formula": "Tl3Pb2TaS6", "space_group": "C2/m", "property": "refractive index and optical absorption", "method": {"name": "r²SCAN+rVV10 by independent particles, moved to HSE06's gap, without excitons, local fields, phonons or spin–orbit coupling", "program": "dft", "known_error": "In our tests on 54 crystals with direct gaps over 1.2 eV, it missed the refractive index measured below the gap by 3% on average, while Abbe numbers were about a quarter too high, and absorption near the edge was often only half the measured."}, "notes": ["If p, d or f levels of Tl and Pb form a band edge, spin–orbit coupling mixes them, which can brighten a weak or forbidden transition, though not one that parity forbids, and can shrink the spread between polarisations.", "The onsets share the error of HSE06's gap. In our tests on 56 compounds of Tl, Pb or Bi, HSE06 without spin–orbit coupling missed the measured gap by 0.5 eV on average, and was usually too wide.", "Coordinates of k are in the reciprocal axes of the conventional cell.", "The remaining notes are on the crystal's structure and ground state.", "Without spin–orbit coupling, the gap in r²SCAN+rVV10 of a compound of Pb, Bi or Po can be far wider than the real one, as it is in PbTe and Bi₂Te₃.", "With spin–orbit coupling a gap in r²SCAN+rVV10 is usually too narrow, so it needn't be nearer the real one than the gap without."], "caution": "Some of these results are doubtful; see the notes after them.", "values": {"refractive_index_at_long_wavelengths": 3.33, "electronic_permittivity": 11.1, "refractive_index_at_589_nm": 4.53, "refractive_index_at_589_nm_by_polarisation": {"along c": 4.27, "along b": 4.59, "perpendicular to the bc plane": 4.72}, "birefringence_at_long_wavelengths": 0.102, "birefringence_at_589_nm": 0.449, "abbe_number": null, "onset_of_direct_absorption_at_1_per_μm_eV": 1.8, "onset_above_band_gap_eV": 0.21, "onset_of_direct_absorption_at_10_per_μm_eV": 2.09, "direct_absorption_at_589_nm_per_μm": 11, "efficiency_of_an_ideal_solar_cell_0.5_μm_thick_by_direct_absorption_percent": 24.9}, "structure": {"cell": {"a": 7.106, "b": 12.082, "c": 7.463, "beta": 107.51}, "sites": [["Tl", "2a", 0, 0, 0], ["Tl", "4g", 0, 0.3274, 0], ["Pb", "4h", 0, 0.1661, 0.5], ["Ta", "2d", 0, 0.5, 0.5], ["S", "4i", 0.2858, 0, 0.7123], ["S", "8j", 0.2089, 0.3563, 0.6981]], "relaxed_in": "r²SCAN+rVV10", "starting_structure": "a calculated one from the Alexandria database"}, "ground_state": {"method": "r²SCAN+rVV10", "program": "dft", "energy_above_hull_meV_per_atom": 3, "magnetic_order": "none"}, "notes_on_the_results": {"notes": ["Every transition is moved up by 0.39 eV, which makes the least direct gap 1.61 eV, as in HSE06. The band gap in HSE06 is 1.59 eV, and without phonons nothing is absorbed between the two.", "The transition across r²SCAN+rVV10's least direct gap, at the zone-boundary point k = (0.5, 0.5, 0), is weak: its Kane energy 2|p|²/m is 0.18 eV, as a mean over polarisations. The first transition at that point whose mean Kane energy is 1 eV or more lies 0.20 eV higher.", "Some polarisation reaches 1 per μm at 1.71 eV, and at 1.82 eV all of them do, a spread of 0.11 eV. The first polarisation lies at 3° from a and the last nearly perpendicular to the ab plane, 80° apart.", "Up to 9 eV, the mean ε₂, smoothed by 0.1 eV, has peaks of 13 at 2.5 eV and 13 at 4.9 eV.", "Light of 589 nm lies above the direct gap, so the index there is the real part of a complex one, which we haven't tested and which can change fast with the wavelength. The mean index doesn't rise from 656 nm to 486, where it is 4.21 and 3.95, so it has no Abbe number.", "Sunlight (AM1.5G) offers 25.9 mA/cm² above the band gap of 1.59 eV, of which a film 500 nm thick on a mirror, with no reflection at its front, absorbs 21.0. With only the radiative loss of a perfect absorber with that gap, a film's efficiency would be 24.9%.", "Spin–orbit coupling, which is left out, narrows the least direct gap by 0.16 eV, and may move the onsets by as much."]}, "run_times": {"this_property": ["HSE06 single point with band energies (12 atoms, 63 k-points, bands at 8 k-points): 44 s on 16 vCPUs (Intel Xeon).", "r²SCAN+rVV10 single point with independent-particle optics (12 atoms, 63 k-points, 119 bands, k·p interpolation between the k-points): 44 s on 4 vCPUs (AMD EPYC).", "r²SCAN+rVV10 single point with independent-particle optics (12 atoms, 63 k-points, 1 k-point for the optics, 24 empty bands): 39 s on 4 vCPUs (Intel Xeon).", "Together these used 17 vCPU-minutes."]}}